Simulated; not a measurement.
{"formula": "La2ScVO6", "space_group": "P2_1/c", "property": "Bader charges", "method": {"name": "r²SCAN+U (U = 1 eV on V), with Bader's analysis of the density", "program": "our DFT code", "known_error": "In our tests on over 100 crystals, our DFT code's and VASP's mean charges of an element differed by 0.01 e in the median, and by about 0.3 e at most, in perchlorates, where our DFT code's match a calculation with all the electrons."}, "notes": ["A Bader charge is not an oxidation state: in a salt it's usually smaller, and in an alloy it also counts how the atoms share the space.", "Our own script averages the atoms' charges, and gives any maximum of the density on a bond between two like atoms of a non-metal or metalloid to those atoms.", "The remaining notes are on the crystal's structure and ground state.", "In our tests on oxides, the gap in r²SCAN with a U missed measured ones by 0.5 eV on average, and was about as often too wide as too narrow.", "r²SCAN+U can choose the wrong magnetic order, or give one to a crystal that really has none."], "structure": {"cell": {"a": 5.589, "b": 5.654, "c": 9.8, "beta": 124.58}, "sites": [["La", "4e", 0.2582, 0.0412, 0.7506], ["Sc", "2a", 0, 0, 0], ["V", "2d", 0.5, 0, 0.5], ["O", "4e", 0.1644, 0.0233, 0.2508], ["O", "4e", 0.2592, 0.7026, 0.0451], ["O", "4e", 0.3437, 0.2131, 0.0451]], "relaxed_in": "r²SCAN+U (U = 1 eV on V)", "starting_structure": "a calculated one from the Alexandria database"}, "values": {"mean_charges_e": {"La": 2.13, "Sc": 2.05, "V": 1.94, "O": -1.38}, "mean_basin_volumes_Å3": {"La": 17.8, "Sc": 8.0, "V": 7.8, "O": 12.7}}, "ground_state": {"method": "r²SCAN+U", "program": "our DFT code", "energy_above_hull_meV_per_atom": 5, "magnetic_order": "antiferromagnetic"}, "run_times": {"this_property": ["Our DFT code, r²SCAN+U single point with Bader charges (20 atoms, 150 k-points, spin-polarised): 79 s on 16 vCPUs (AMD EPYC)."]}}